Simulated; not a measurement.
{"formula": "AgF2", "space_group": "Cmce", "property": "altermagnetism and spin splitting", "method": {"name": "r²SCAN", "program": "dft", "known_error": "Its classing of a given order agreed with a second analysis for all 137 antiferromagnets in our tests, and r²SCAN overstated the largest splitting by 40% in the one metal that we set against photoemission (Yang et al., arXiv:2405.12575)."}, "notes": ["A mean splitting is over a k-mesh with points where symmetry allows no splitting, which in our tests made it typically 5% too low, and can hide most of a small one.", "The search can miss an order that alternates from cell to cell, which would be no altermagnet. In our tests on 166 altermagnets that such a search had put below all other sorts of order, a missed one cut that lead by over 25% in a quarter of them, and lay below the altermagnet in two.", "The remaining notes are on the crystal's structure and ground state.", "r²SCAN can choose the wrong magnetic order, or give one to a crystal that really has none."], "caution": "The crystal's structure or ground state is in some doubt; see the notes after the results.", "structure": {"cell": {"a": 5.654, "b": 5.721, "c": 5.174}, "sites": [["Ag", "4a", 0, 0, 0], ["F", "8e", 0.25, 0.1473, 0.25]], "relaxed_in": "r²SCAN", "starting_structure": "a calculated one from the Materials Project"}, "values": {"is_altermagnet": true, "largest_spin_moment_within_a_sphere_μB": 0.48, "wave_type": "d", "mean_splitting_in_the_top_1_eV_of_filled_states_eV": 0.04, "mean_splitting_in_the_bottom_1_eV_of_empty_states_eV": 0.026, "largest_splitting_in_those_filled_states_eV": 0.171, "is_clearly_below_other_sorts_of_order": false, "best_other_order_less_best_altermagnet_meV_per_magnetic_atom": 0.6}, "measured": ["Measured on AgF2 (orthorhombic, Pbca): ordered moment 0.66 μB (for Ag, 4.2 K).", "Measured on AgF2 (Pbca): ordered moment 0.7 μB (for Ag)."], "ground_state": {"method": "r²SCAN", "program": "dft", "energy_above_hull_meV_per_atom": 0, "magnetic_order": "antiferromagnetic"}, "notes_on_the_results": {"notes": ["In the calculated order, spins are opposed in all of the Ag–Ag pairs at 3.83 Å and in all at 3.86 Å. The real crystal's pattern can be another.", "It is an altermagnet, of d-wave type. No translation or inversion takes one spin's atoms to the other's, but a twofold rotation does. So the two spins' bands are split, with a sign that changes across two surfaces through Γ. Of the orders that were searched, the best that isn't an altermagnet lies within 1 meV per Ag of it, which is too close to rank. That compares the best order of each sort on the structure and k-points of the search's rougher runs, and so leaves out what each gains by relaxing.", "The splittings leave out spin–orbit coupling, and are between each band and the same band of the other spin at its k-point. The largest splitting found in the top 1 eV of the filled states is 0.17 eV, between −1.05 and −0.88 eV from the valence top, at a point near k = (0.13, 0.42, 0.33). Bands are paired in order of energy, which understates a splitting where they cross. Here k is in the reciprocal axes of the conventional cell.", "The remaining notes are on the crystal's structure and ground state.", "The crystal's relaxation began in space group P2_1/c with 6 atoms in the primitive cell, and ended within 0.03 Å of the higher symmetry of space group Cmce.", "Without a U, the gap in r²SCAN of a compound with moments on an open d shell can be several times too narrow."]}}